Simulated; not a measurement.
{"formula": "Hf2NbFe8Al", "space_group": "R3m", "property": "magnetocrystalline anisotropy and orbital moments", "method": {"name": "r²SCAN with spin–orbit coupling, in the projected form, by second variation, summed by tetrahedra, without the spins' canting", "program": "dft", "known_error": "On 20 ferromagnetic metals in our tests, given their measured structures and orders, it had the measured easy direction for 16 and the anisotropy constant within a factor of two for 10, but another order can reverse its sign. r²SCAN has no unique form for spins that can tilt. On 60 random magnets with small cells, in the DFT code but with smearing, older PAW data and coarser k-meshes, the spin–orbit part in its multicollinear form, which we trust less, differed from the projected form's by a median of 21%, and had the other sign for 6."}, "notes": ["The anisotropy field is 2K/M, the magnetic hardness is √(K/μ₀M²), and the bound on the energy product is for a coercivity as large as that field.", "With so heavy an element, second variation can be a third off a self-consistent result.", "The anisotropy is for 0 K, and includes the dipolar energy. We haven't tested the orbital moments against measurements.", "An element's sites are numbered as they come in the structure.", "The remaining notes are on the crystal's structure and ground state.", "r²SCAN puts the magnetic metals Cr, Fe and Co too low in energy beside many of their compounds, so one that has been made can seem unstable, most of all where that element is among its competing phases.", "r²SCAN can give a metal moments that are too large, or that the real one lacks, and can choose the wrong order."], "values": {"anisotropy_constant_MJ_per_m3": 0.84, "anisotropy_energy_meV_per_magnetic_atom": 0.11, "easy_axis": "c", "direction_is_clear_of_the_k_point_error": true, "anisotropy_field_T": 2.0, "magnetic_hardness_parameter": 0.97, "bound_on_the_energy_product_kJ_per_m3": 226, "spin_magnetisation_T": 1.07, "orbital_moments_μB": {"spins along c": {"Hf1": -0.04, "Hf2": -0.019, "Nb": -0.041, "Fe1": 0.059, "Fe2": 0.054, "Fe3": 0.05, "Fe4": 0.046, "Al": -0.005}, "spins along a": {"Hf1": -0.051, "Hf2": -0.034, "Nb": -0.029, "Fe1": 0.048, "Fe2": 0.043, "Fe3": 0.051, "Fe4": 0.051, "Al": -0.003}}}, "structure": {"cell": {"a": 4.887, "c": 23.946}, "sites": [["Hf", "3a", 0, 0, 0], ["Hf", "3a", 0, 0, 0.1279], ["Nb", "3a", 0, 0, 0.5063], ["Fe", "3a", 0, 0, 0.3143], ["Fe", "3a", 0, 0, 0.815], ["Fe", "9b", 0.167, 0.833, 0.3979], ["Fe", "9b", 0.1672, 0.8328, 0.8985], ["Al", "3a", 0, 0, 0.6279]], "relaxed_in": "r²SCAN", "starting_structure": "a calculated one, made by putting other elements into a structure from the Materials Project or the Crystallography Open Database and relaxing it with the learned potential PET-OMat"}, "ground_state": {"method": "r²SCAN", "program": "dft", "energy_above_hull_meV_per_atom": 31, "magnetic_order": "ferrimagnetic"}, "notes_on_the_results": {"notes": ["Spin–orbit coupling is added to the collinear state by second variation. In r²SCAN the spin moments within atomic spheres are Hf1 −0.54, Hf2 −0.48, Nb −0.85, Fe1 2.39, Fe2 2.48, Fe3 2.41, Fe4 2.35, Al −0.13 μB. The magnetic atoms are taken to be those of Fe1, Fe2, Fe3 and Fe4.", "The easy axis is c. Spins at right angles to it, along a, cost 0.108 meV per magnetic atom more, so K = 0.84 MJ/m³, to within about 0.03 from the k-points and how they are summed.", "In meV per magnetic atom, the energy along a less that along c is made of +0.105 from spin–orbit coupling in second variation with smearing, +0.002 from removing the smearing and +0.001 from the dipolar fields between the atoms (without a sample's shape). Half the change in each element's spin–orbit energy is Hf +0.069, Nb +0.011, Fe +0.021, Al −0.001. That splits what two elements cause together equally between them, and would add up to the first part if second order were exact.", "Orbital moments are means over a site's atoms, projected on orthogonalised (Löwdin) atomic orbitals, in second variation, and positive where parallel to the atom's spin.", "The dipolar part is summed over the spin density of the run without spin–orbit coupling. It leaves out each atom's field on itself, taking an atom to be all the points that lie nearest to it.", "In its projected form, r²SCAN sees the spin density only along the direction that is being tested, so a tilt of the spins away from that direction has no exchange field. Symmetry lets the spins cant when they lie along some of these directions. The projected form leaves out the energy of that canting, which can exceed the whole anisotropy, and reverse its sign.", "The finest k-mesh has 6,912 points. The directions' energies are summed on it by tetrahedra, which have no smearing but converge more slowly with the k-mesh. The density, the spin and orbital moments and the elements' shares have a Gaussian smearing of 0.1 eV. The PAW data and the cutoff, of 561 eV, are the defaults of the DFT code."]}, "run_times": {"this_property": ["r²SCAN single point (12 atoms, 256 k-points, spin-polarised): 58 s on 8 vCPUs (Intel Xeon).", "NumPy and SciPy, dipolar sum over the spin density: 7 s on 8 vCPUs (Intel Xeon).", "r²SCAN single point with force-theorem magnetic anisotropy, continued from the converged state, 2 runs (12 atoms, 256 k-points, spin-polarised): 6.4 min (2,048-point k-mesh for the non-self-consistent bands) and 15 min (6,912-point k-mesh for the non-self-consistent bands) on 8 vCPUs (Intel Xeon).", "Together these used 3.0 vCPU-hours."]}}